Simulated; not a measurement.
{"formula": "Y4ScAg3", "space_group": "Pmmm", "property": "electric field gradients and quadrupole couplings", "method": {"name": "r²SCAN", "program": "dft", "known_error": "In our tests on 74 crystals, none a known magnet or with a U, 83 quadrupole couplings lay typically 10% from the measured ones, but small ones can be far off, and in four salts with nearly degenerate d orbitals Fe's Mössbauer splittings were mostly 1.6 to 3 times too large."}, "notes": ["The gradients are for atoms at rest. Vzz is the tensor's principal value of largest size. A coupling is the size of eQVzz/h, for the isotope's tabulated quadrupole moment Q (Stone, IAEA, INDC(NDS)-0833, 2021). A site's number counts its element's sites in the structure's order.", "The gradients are those of the magnetic state, whose order, uneven filling of the orbitals or slight distortion can give a site a gradient or an asymmetry that the structure's symmetry forbids. Where it makes a site's atoms differ, the largest is given. An NQR line leaves out the hyperfine field of that order, which would split it."], "caution": "Some of these results are doubtful; see the notes after them.", "structure": {"cell": {"a": 3.687, "b": 5.167, "c": 10.473}, "sites": [["Y", "1a", 0, 0, 0], ["Y", "1c", 0, 0, 0.5], ["Y", "2r", 0, 0.5, 0.2629], ["Sc", "1f", 0.5, 0.5, 0], ["Ag", "1h", 0.5, 0.5, 0.5], ["Ag", "2s", 0.5, 0, 0.2381]], "relaxed_in": "r²SCAN", "starting_structure": "a calculated one from the Alexandria database"}, "values": {"sites": {"Y1": {"Vzz_1e21_V_per_m2": 8.18, "asymmetry": 0.76}, "Y2": {"Vzz_1e21_V_per_m2": -1.0, "asymmetry": 0.6}, "Y3": {"Vzz_1e21_V_per_m2": -1.22, "asymmetry": 0.89}, "Sc": {"Vzz_1e21_V_per_m2": -3.35, "asymmetry": 0.96, "Vzz_axis": "along a", "isotope": "45Sc", "quadrupole_coupling_size_MHz": 17.8, "highest_NQR_line_MHz": 3.44}, "Ag1": {"Vzz_1e21_V_per_m2": 3.42, "asymmetry": 0.15}, "Ag2": {"Vzz_1e21_V_per_m2": 4.96, "asymmetry": 0.06}}}, "ground_state": {"method": "r²SCAN", "program": "dft", "energy_above_hull_meV_per_atom": 75, "magnetic_order": "ferromagnetic", "kind_of_order_is_decided_in_this_method": false}, "notes_on_the_results": {"notes": ["At Y1, Y2, Y3, Ag1 and Ag2, a coarser mesh of k-points may change the gradient by up to a quarter, or by 0.04 × 10²¹ V/m² where it is small.", "Where the asymmetry is near 1, Vzz's sign and axis say little.", "The remaining notes are on the crystal's structure and ground state.", "The magnetic order is undecided, since the lowest states are too close to rank with confidence. DFT often gives a metal weak moments that the real one lacks, so this one's may not be real."]}, "run_times": {"this_property": ["r²SCAN single point with electric field gradients, 2 runs (8 atoms, spin-polarised): 50 s (936 k-points) and 1.8 min (2,016 k-points) on 16 vCPUs (AMD EPYC)."]}}